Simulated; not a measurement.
{"material": "amorphous Nb₆₂Ti₂₃Zr₁₅ oxide", "family": "optical oxide films and glasses", "design": {"base": "Nb", "second": "Zr", "second_percent": 15, "third": "Ti", "third_percent": 23, "fourth": null, "fourth_percent": 0}, "nominal_atomic_percent": {"Nb": 18.73, "O": 69.79, "Ti": 6.95, "Zr": 4.53}, "method": "One cell of this glass, which learned potentials quenched from the melt and DFT then relaxed. One cell's values scatter about the glass's. Springs kept the hot anions from pairing. So fast a quench leaves more disorder than a real glass has, and the composition may really crystallise or unmix. VASP then calculated the cells in r²SCAN+rVV10 at one k-point, without spin. A learned potential proposes how the ions follow a strain or a field, and directions in which it slides are pinned. That can leave one cell's modulus a fifth too high. The moduli are Voigt's averages, an upper bound. Neighbours are counted within 1.32 times the cation's usual distance to its three nearest anions, and their means are over the cations. The mean bond length averages each kind of bond's median. The formation energy is from the elements' crystals and molecules, with no correction. The electrons' responses are plain r²SCAN's. The spectrum is of independent electrons on a finer mesh, with the empty bands raised by HSE06's shift. Tauc's line is fitted where α is 30,000 to 200,000 per cm, and no gap is given where it ends well below the cells' lowest transitions. The index is at 633 nm, from ε∞ in a finite field, with that spectrum's dispersion.", "check_against_measurements": {"summary": "Against measurements on dense films and bulk glasses of oxides and oxynitrides, this method's mean error, and its root-mean-square error in a change, were: density 1% low and 5% (45 cases); Young's modulus 18% low and 21% (29 cases); index 1% high and 3% (34 cases); dielectric constant κ 3% low and 37% (76 cases); Tauc gap 13% low and 23% (31 cases, and 1 with no value). Over amorphous materials of all sorts, they were 1% high and 2% for 50 bond lengths, and 1% high and 13% for 53 coordination numbers. No formation energy or thermal conductivity was compared.", "properties": {"density": {"bar": "met", "least_change_taken_as_resolved": "12%"}, "Young's modulus": {"bar": "missed, with an error in a change of 21% (23% among films), against a bar of 11% and 64% for predicting no change", "least_change_taken_as_resolved": "26%"}, "refractive index": {"bar": "missed, with an error in a change of 4.1% among films, against a bar of 3.5% and 19% for predicting no change", "least_change_taken_as_resolved": "7%"}, "dielectric constant κ": {"bar": "missed, with an error in a change of 37% (45% among films), against a bar of 15% and 90% for predicting no change", "least_change_taken_as_resolved": "57%"}, "Tauc gap": {"bar": "missed, with an error in a change of 23%, against a bar of 9% and 39% for predicting no change", "least_change_taken_as_resolved": "26%"}, "mean bond length": {"bar": "missed, with an error in a change of 2.7% among films, against a bar of 2% and 22% for predicting no change", "least_change_taken_as_resolved": "4%"}, "mean coordination number": {"bar": "missed, with an error in a change of 13% (15% among films), against a bar of 10% and 69% for predicting no change", "least_change_taken_as_resolved": "17%"}}}, "atoms_in_the_cell": {"Nb": 20, "O": 72, "Ti": 7, "Zr": 4}, "density_g_per_cm3": 4.366, "youngs_modulus_gpa": 75.65, "mean_coordination": 5.742, "mean_bond_length_angstrom": 1.986, "formation_energy_ev_per_atom": -3.014, "static_dielectric_constant": 23.775, "refractive_index": 2.21, "tauc_gap_ev": 4.146, "bulk_modulus_gpa": 63.636, "shear_modulus_gpa": 29.054, "electronic_dielectric_constant": 4.631, "hse06_gap_between_levels_at_gamma_ev": 4.026, "failures": [], "structure_from_the_learned_potential": {"cubic_cell_side_angstrom": 11.204, "positions_angstrom": {"Nb": [[6.495, 11.075, 11.081], [8.764, 10.764, 4.17], [1.324, 9.025, 3.104], [3.434, 1.995, 9.593], [10.349, 4.135, 7.786], [2.298, 7.102, 0.95], [6.631, 9.231, 8.056], [5.546, 8.498, 1.553], [8.957, 0.589, 7.645], [7.47, 2.992, 0.338], [3.607, 7.099, 4.604], [2.229, 0.852, 3.54], [4.509, 2.589, 4.723], [9.71, 10.154, 1.139], [8.998, 7.42, 6.091], [10.749, 5.615, 3.526], [10.369, 2.627, 2.434], [10.138, 6.627, 0.279], [5.167, 4.82, 2.3], [1.793, 9.856, 6.306]], "O": [[2.567, 6.835, 10.223], [0.682, 5.682, 7.926], [0.653, 4.278, 2.69], [0.4, 5.755, 5.129], [6.783, 9.017, 0.298], [0.432, 2.766, 0.8], [3.276, 5.371, 1.588], [4.769, 8.248, 5.264], [2.676, 1.37, 1.537], [4.568, 1.097, 10.744], [5.816, 6.663, 1.898], [3.123, 7.747, 2.755], [7.64, 4.088, 9.889], [8.377, 10.99, 0.065], [7.53, 7.506, 7.629], [8.878, 2.959, 7.812], [8.388, 9.874, 2.485], [6.532, 1.53, 1.239], [2.57, 1.55, 5.373], [1.823, 8.368, 7.452], [11.157, 3.728, 9.448], [9.434, 1.039, 2.99], [2.618, 10.318, 2.708], [9.536, 0.387, 5.886], [6.081, 10.511, 9.37], [0.913, 0.006, 7.244], [7.089, 1.705, 10.05], [3.487, 10.334, 5.957], [9.608, 3.877, 3.527], [3.392, 1.02, 8.067], [5.091, 2.948, 8.851], [2.968, 2.948, 3.49], [3.839, 5.684, 8.681], [2.632, 3.488, 8.175], [10.942, 0.229, 0.479], [2.69, 3.599, 10.706], [2.868, 6.217, 6.115], [9.977, 8.516, 0.256], [7.199, 1.252, 7.529], [4.902, 8.369, 8.5], [4.242, 3.884, 6.051], [9.21, 2.696, 0.778], [0.632, 1.676, 3.253], [6.828, 4.391, 1.357], [0.711, 5.893, 0.101], [8.621, 9.055, 5.201], [1.751, 8.19, 4.88], [10.819, 9.677, 2.763], [5.08, 10.611, 1.124], [5.759, 3.478, 3.634], [10.092, 1.067, 9.087], [9.069, 6.228, 10.051], [6.481, 4.634, 7.706], [7.113, 0.111, 4.375], [9.456, 5.939, 1.772], [9.138, 6.411, 4.567], [4.582, 5.66, 3.943], [6.2, 6.471, 9.832], [1.539, 1.395, 9.753], [4.387, 0.786, 3.406], [1.464, 8.712, 1.038], [4.113, 7.964, 0.296], [6.259, 9.97, 6.52], [8.464, 10.065, 8.159], [0.611, 6.982, 2.613], [4.49, 3.185, 1.377], [9.139, 5.616, 7.4], [10.673, 7.862, 6.548], [1.124, 10.584, 4.566], [5.269, 1.249, 5.657], [5.685, 9.295, 3.206], [0.172, 3.123, 6.639]], "Ti": [[7.574, 5.822, 8.86], [4.535, 1.241, 1.542], [11.173, 1.658, 10.51], [7.021, 2.8, 8.51], [4.477, 7.176, 9.71], [4.587, 4.336, 7.733], [1.196, 6.824, 6.57]], "Zr": [[1.723, 1.843, 7.106], [5.236, 10.453, 4.822], [2.271, 3.47, 1.591], [1.843, 5.002, 9.504]]}}, "structure_relaxed_by_dft": {"cubic_cell_side_angstrom": 11.216, "positions_angstrom": {"Nb": [[6.492, 11.099, 11.089], [8.776, 10.76, 4.16], [1.317, 9.021, 3.136], [3.456, 2.015, 9.615], [10.351, 4.129, 7.804], [2.32, 7.115, 0.954], [6.657, 9.262, 8.075], [5.566, 8.503, 1.566], [8.956, 0.638, 7.641], [7.488, 2.998, 0.308], [3.621, 7.085, 4.609], [2.227, 0.84, 3.555], [4.518, 2.597, 4.728], [9.728, 10.208, 1.161], [8.988, 7.427, 6.099], [10.746, 5.606, 3.53], [10.385, 2.606, 2.41], [10.146, 6.668, 0.274], [5.175, 4.815, 2.295], [1.797, 9.848, 6.324]], "O": [[2.573, 6.851, 10.235], [0.687, 5.666, 7.929], [0.643, 4.281, 2.684], [0.399, 5.722, 5.135], [6.766, 9.049, 0.271], [0.444, 2.759, 0.805], [3.271, 5.383, 1.605], [4.773, 8.226, 5.293], [2.686, 1.369, 1.557], [4.576, 1.1, 10.766], [5.829, 6.667, 1.887], [3.133, 7.762, 2.772], [7.669, 4.093, 9.872], [8.365, 11.036, 0.12], [7.541, 7.522, 7.66], [8.887, 2.927, 7.818], [8.4, 9.826, 2.51], [6.521, 1.547, 1.228], [2.577, 1.546, 5.384], [1.821, 8.348, 7.454], [11.147, 3.739, 9.476], [9.474, 0.971, 2.911], [2.609, 10.319, 2.713], [9.537, 0.402, 5.893], [6.083, 10.553, 9.366], [0.946, 0.003, 7.266], [7.09, 1.714, 10.05], [3.49, 10.335, 5.962], [9.604, 3.85, 3.502], [3.448, 1.06, 8.075], [5.093, 3.009, 8.912], [2.979, 2.951, 3.494], [3.828, 5.719, 8.679], [2.657, 3.513, 8.179], [10.964, 0.242, 0.443], [2.687, 3.614, 10.719], [2.871, 6.188, 6.112], [9.975, 8.56, 0.287], [7.173, 1.267, 7.523], [4.921, 8.4, 8.531], [4.275, 3.895, 6.054], [9.232, 2.69, 0.754], [0.635, 1.662, 3.255], [6.827, 4.384, 1.324], [0.704, 5.923, 0.102], [8.641, 9.068, 5.214], [1.752, 8.18, 4.902], [10.841, 9.696, 2.764], [5.09, 10.635, 1.148], [5.774, 3.464, 3.619], [10.1, 1.081, 9.093], [9.064, 6.248, 10.072], [6.484, 4.64, 7.706], [7.125, 0.106, 4.364], [9.489, 5.956, 1.773], [9.152, 6.389, 4.596], [4.605, 5.653, 3.938], [6.191, 6.463, 9.84], [1.534, 1.449, 9.686], [4.382, 0.781, 3.419], [1.455, 8.696, 1.044], [4.123, 7.973, 0.309], [6.279, 9.969, 6.519], [8.463, 10.114, 8.174], [0.603, 7.002, 2.672], [4.479, 3.204, 1.364], [9.138, 5.603, 7.426], [10.68, 7.83, 6.53], [1.112, 10.565, 4.586], [5.276, 1.254, 5.664], [5.676, 9.299, 3.221], [0.177, 3.117, 6.664]], "Ti": [[7.582, 5.823, 8.875], [4.555, 1.238, 1.562], [11.185, 1.678, 10.493], [7.004, 2.808, 8.498], [4.48, 7.198, 9.725], [4.58, 4.368, 7.742], [1.199, 6.801, 6.558]], "Zr": [[1.736, 1.849, 7.138], [5.247, 10.468, 4.841], [2.274, 3.472, 1.601], [1.843, 5.02, 9.512]]}}, "run_times": ["melt and quench on the learned potential PET-MAD-S 1.6, 6 runs (96 to 103 atoms): 3,389 to 4,074 s each on 4 vCPUs (Intel Xeon).", "r²SCAN+rVV10 relaxation in VASP, 6 runs (96 to 103 atoms): 526 to 2,192 s each on 16 vCPUs (AMD EPYC, Intel Xeon).", "r²SCAN response to a field in VASP, 4 runs (99 to 103 atoms): 1,895 to 3,847 s each on 16 vCPUs (AMD EPYC, Intel Xeon).", "r²SCAN+rVV10 force constants in VASP, 4 runs (99 to 103 atoms): 684 to 1,448 s each on 16 vCPUs (AMD EPYC, Intel Xeon).", "r²SCAN+rVV10 elastic constants in VASP, 6 runs (96 to 103 atoms): 783 to 1,351 s each on 16 vCPUs (AMD EPYC, Intel Xeon).", "HSE06 levels in VASP, 4 runs (99 to 103 atoms): 245 to 309 s each on 16 vCPUs (AMD EPYC, Intel Xeon).", "r²SCAN optical spectrum in VASP, 4 runs (99 to 103 atoms): 691 to 1,161 s each on 16 vCPUs (AMD EPYC, Intel Xeon)."]}